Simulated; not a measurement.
{"formula": "Zn2GaO2N", "space_group": "Cmc2_1", "property": "Bader charges", "method": {"name": "r²SCAN, with Bader's analysis of the density", "program": "our DFT code", "known_error": "In our tests on over 100 crystals, our DFT code's and VASP's mean charges of an element differed by 0.01 e in the median, and by about 0.3 e at most, in perchlorates, where our DFT code's match a calculation with all the electrons."}, "notes": ["A Bader charge is not an oxidation state: in a salt it's usually smaller, and in an alloy it also counts how the atoms share the space.", "Our own script averages the atoms' charges, and gives any maximum of the density on a bond between two like atoms of a non-metal or metalloid to those atoms.", "The remaining notes are on the crystal's structure and ground state.", "The gap of an oxide of Zn, Cd, In or tetravalent Sn in r²SCAN is often half the real one."], "values": {"mean_charges_e": {"Zn": 1.23, "Ga": 1.76, "O": -1.31, "N": -1.6}, "mean_basin_volumes_Å3": {"Zn": 10.7, "Ga": 9.0, "O": 13.0, "N": 13.9}}, "structure": {"cell": {"a": 9.607, "b": 5.591, "c": 5.229}, "sites": [["Zn", "8b", 0.1614, 0.1707, 0], ["Ga", "4a", 0, 0.3443, 0.494], ["O", "8b", 0.1602, 0.1729, 0.6117], ["N", "4a", 0, 0.3433, 0.133]], "relaxed_in": "r²SCAN", "starting_structure": "a calculated one from the Alexandria database"}, "ground_state": {"method": "r²SCAN", "program": "our DFT code", "energy_above_hull_meV_per_atom": 18, "magnetic_order": "none"}, "run_times": {"this_property": ["Our DFT code, r²SCAN single point with Bader charges (12 atoms, 256 k-points): 16 s on 4 vCPUs (AMD EPYC)."]}}